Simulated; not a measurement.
{"fragment": "H", "formula": "H", "covered_by": "CN*, 8 in the cell, or 4.6 a nm²", "face": "Mo(110)", "about": "Part of a network of reactions for the thermal atomic layer deposition of Mo on itself. The slab was cut from the crystal at rev-vdW-DF2's lattice (a = 3.149 Å), and is 6.7 Å thick, with its lowest 50% of atoms held. In rev-vdW-DF2's tests of this slab with Cl, CO and an adatom, a finer k-mesh than the energies' moved an energy of adsorption by up to 0.03 eV (1.5%), a wider cell (where the site was the same) by 0.02 eV (0.8%), and more held layers by 0.02 eV (0.9%), where the percentages are of those energies' mean size. ", "method": "Plane-wave PAW DFT in our DFT code. rev-vdW-DF2 made the structures and vibrations, from starts that learned potentials proposed, and r²SCAN+rVV10, optB88-vdW and RPBE are single points on those structures. optB88-vdW is close kin to rev-vdW-DF2, so their agreement shows little. RPBE has no dispersion, so it binds large fragments too weakly, to the slab and to each other. A star marks what is adsorbed. Energies are electronic, with no zero-point energy unless they say so. PET-MAD ran with D3 dispersion. The slab is Mo100, with its lowest 50 atoms held, in a cell of 1.75 nm² by 22.5 Å, with a dipole correction. Its k-mesh is 2×2 shifted for structures and 3×3 for energies, which are extrapolated from a Gaussian smearing of 0.2 eV. Each energy had a search for lower electronic states. rev-vdW-DF2's also tested for a magnet, and the other methods have spin only where it found one. In a bond or a structure the slab's atoms are marked (s) and the layer's (l), and z is from the slab's highest atom under the layer alone. Atoms count as bonded within 1.22 times the sum of their covalent radii plus 0.1 Å, and hollows of different stacking aren't told apart. Wavenumbers are with the slab held still, so by the reduced mass the stretch of a bond to one of its atoms is too low, by up to about half where that atom is much the lighter. The layer is held still too, so the stretch of a heavy atom's bond to one of its light atoms can be several times too low. The layer's copies are spectators, and whatever the equation names is added to them. Every structure has that same count, which stay whole on the slab but are arranged anew, and its energy is taken against the layer alone, as its own search arranged it, which needn't be the lowest way. What is added can squeeze the spectators into the rest of a small cell, which can cost more than on a wide face at this coverage. Only a metal atom that is added, bare or in a complex, may bond to spectators, and not if one of its ligands is their like. Any other bond to one counts as another species, and so as another step. Whether such a layer would form, or last at a process's temperature, isn't tested here.", "the_layer_alone_in_rev-vdW-DF2": {"copies_by_their_bonds": {"C to 3 Mo; N to 3 Mo": 8}}, "known_errors": ["Against 9 binding energies of H, O and small molecules on Ru, Rh and Ir, derived from measurements, the mean absolute error was 0.33 eV (29% of the mean size) in rev-vdW-DF2, 0.49 (43%) in r²SCAN+rVV10, 0.33 (29%) in optB88-vdW and 0.29 (25%) in RPBE. In rev-vdW-DF2, all of them were too strong. RPBE's error is mostly that of NH₃ and two alkanes, which it binds too weakly or not at all. In rev-vdW-DF2, 7 differences between them of over 0.2 eV (0.61 on average) were 25% off, and 100% had the right sign. So rev-vdW-DF2 missed our pass mark (0.2 eV and 25%, with differences under 50% off and 85% right in sign). Trends between faces are barely tested. No measured case had a halogen, a precursor or a large ligand, or was on Mo or a compound.", "That check is of clean faces. Among spectators only two values were checked, water's binding among O on Ru and CO's barrier to burning among O on Rh (with 0.44 of a layer, against the measured 0.5), and the mean absolute error was 0.18 eV (20% of the mean size) in rev-vdW-DF2, 0.33 (37%) in r²SCAN+rVV10, 0.18 (21%) in optB88-vdW and 0.27 (30%) in RPBE. These are too few for a pass.", "A lower arrangement may exist. A fragment that is no step's reactant has seldom had such a start.", "Of 161 random states and tops on covered faces, a search twice as long from another seed found one lower by over 0.1 eV for 29 (18%), by 1.12 eV at most, and only a higher one for 25. It found one for 1 of the 2 that had none.", "In 14 random cases with no spin in the narrower cells, VASP's r²SCAN+rVV10 gave the saddles' heights over their two ends within 0.008 eV of this program's on average (1.0% of their mean size), and 0.04 eV at worst."], "search": "The learned potential PET-MAD relaxed 56 starts, and then 32 changes to the lowest. Another learned potential relaxed the lowest again. DFT relaxed 4 of the proposed structures.", "reaction": "0.5 H2(g) → H*", "its_energy_eV": {"covered": {"rev-vdW-DF2": -0.52, "r²SCAN+rVV10": -0.63, "optB88-vdW": -0.48, "RPBE": -0.37, "range": "0.26 eV, 52% of their mean size (0.15 eV without RPBE)", "signs": "agree"}, "clean": {"rev-vdW-DF2": -0.7, "r²SCAN+rVV10": -0.81, "optB88-vdW": -0.67, "RPBE": -0.58}}, "rise_from_the_clean_face_eV": {"rev-vdW-DF2": 0.18, "r²SCAN+rVV10": 0.19, "optB88-vdW": 0.2, "RPBE": 0.21, "range": "0.03 eV, 15% of their mean size (0.02 eV without RPBE)", "signs": "agree"}, "in_rev-vdW-DF2": {"bonded": "H to 3 Mo", "bonded_on_the_clean_face": "H to 3 Mo", "bonds_to_the_slab_Å": {"H1–Mo(s)": [1.89, 2.03, 2.04]}, "bader_charge_e": -0.4, "work_function_eV": {"the_layer_alone": 5.16, "with_it": 5.16}, "wavenumbers_cm-1": "698 832 1282", "to_the_nearest_spectators_Å": ["H1–N(l) 2.77", "H1–N(l) 3.05", "H1–N(l) 3.17"], "structure_Å": "H1 0.00 0.00 0.90; Mo(s) -1.46 -0.88 -0.22; Mo(s) 1.20 -0.93 -0.23; Mo(s) 0.32 1.63 -0.26; N(l) -2.75 -0.01 1.17; N(l) 2.48 -1.76 1.20; N(l) 1.86 2.54 1.22"}, "notes": ["Some of the clean face's values are from a cell of another width."], "run_times": ["a search for a fragment's layers with the learned potential PET-MAD (132 atoms): 2,774 s on 16 vCPUs (Intel Xeon).", "anneals by molecular dynamics, and relaxations with a learned potential, and not DFT (116 atoms): 128 s on one shared H100.", "relaxations with a learned potential, and not DFT, 2 runs (116 to 117 atoms): 1 s each on one shared H100.", "rev-vdW-DF2 relaxation of a slab in our DFT code, 9 runs (116 to 117 atoms): 93 to 612 s each on 16 vCPUs (AMD EPYC, Intel Xeon).", "rev-vdW-DF2 single point on a slab in our DFT code, with a search for lower electronic states, 3 runs (116 to 117 atoms): 86 to 878 s each on 16 vCPUs (AMD EPYC, Intel Xeon).", "a search for a fragment's poses with the learned potential PET-MAD (101 atoms): 42 s on 16 vCPUs (AMD EPYC).", "a search for a fragment's poses among spectators with the learned potential PET-MAD (117 atoms): 245 s on 16 vCPUs (Intel Xeon).", "r²SCAN+rVV10 single point on a slab in our DFT code, with a search for lower electronic states, 2 runs (116 to 117 atoms): 284 to 533 s each on 16 vCPUs (AMD EPYC, Intel Xeon).", "optB88-vdW single point on a slab in our DFT code, with a search for lower electronic states, 2 runs (116 to 117 atoms): 187 to 375 s each on 16 vCPUs (Intel Xeon).", "RPBE single point on a slab in our DFT code, with a search for lower electronic states, 2 runs (116 to 117 atoms): 92 to 155 s each on 16 vCPUs (AMD EPYC, Intel Xeon).", "rev-vdW-DF2 force constants of an adsorbate by finite differences in our DFT code (117 atoms): 679 s on 16 vCPUs (Intel Xeon)."]}